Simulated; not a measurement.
{"material": "monolayer InSe on Rh(111)", "family": "contacts to monolayer semiconductors", "design": {"channel": "InSe", "contact": "Rh", "face": null}, "system": "monolayer InSe on Rh(111)", "channel": "InSe", "contact": "Rh", "contact_structure": "fcc", "contact_face": "(111)", "method": "One unstrained sheet on a slab of the contact, relaxed in r²SCAN+rVV10 by our DFT code, with 0.1 eV of Gaussian smearing, from a structure that the learned potential PET-MAD had chosen and relaxed. The free sheet's HSE06 band edges, with spin–orbit shifts from r²SCAN in VASP, are placed by the electrostatic potential at the sheet's innermost atoms. The values are the cells' weighted mean.", "check_against_measurements": {"summary": "Against published spectra of 18 monolayers on clean conductors (such as those of Bruix et al.), hole barriers were 0.20 eV off (root mean square, and 0.64 at worst), and the change from one channel to another 0.13 eV off, while three monolayer transistors' electron barriers (Xing et al. and Liu et al.) were 0.16 to 0.63 eV under the calculated ones. The change from one contact to another is much less sure: in those spectra it was 0.23 eV off, no better than predicting no change (0.20), and in devices, mostly of thicker flakes that were calculated as one sheet, it was 0.34 eV off against 0.42, a gain that rests on one laboratory's series, with only 5 of 14 large calculated changes measured at half their size or more. One more measured contact gave no result, as its relaxation didn't settle. A later comparison, with one spectrum each of MoSSe, WSSe, PtTe₂, phosphorene, arsenene and PbI₂ (such as that of Sakano et al.), was worse: their hole barriers were 0.38 eV off (0.73 for phosphorene), and a change of channel 0.41 eV, against 0.73 for predicting none. Beyond those, only the dichalcogenides of Mo and W, PtSe₂, InSe and GaSe were compared. The other properties, the metallic compounds and most of the other contacts weren't.", "properties": {"electron barrier": {"bar": "missed, with an error of 0.23 eV in a change of contact in spectra, against 0.20 for predicting no change, though it met the bar in devices and, over all the spectra, for a change of channel", "least_change_taken_as_resolved": "0.45 eV"}, "hole barrier": {"bar": "missed, with an error of 0.23 eV in a change of contact in spectra, against 0.20 for predicting no change, though it met the bar in devices and, over all the spectra, for a change of channel", "least_change_taken_as_resolved": "0.45 eV"}}, "failed": {"a barrier's change between two contacts, against spectra": "an error in a change of 0.23 eV, against a bar of 0.40 and 0.20 for predicting no change, though it beat that against devices"}}, "limits": "This is an ideal, clean and static contact to an undoped sheet, unlike a metal that is evaporated straight onto one. The free sheet's edges are moved rigidly, which leaves out the contact's screening of the gap and the mixing of their states. Barriers read from transistors can be far lower. Only pure Fe, Co and Ni have spin, and no charge density wave is looked for. The sheet can shift one thin slab's work function by up to about 0.3 eV.", "caution": "Some of these results are doubtful; see the notes after them.", "definitions": "The electron barrier is the sheet's conduction edge less the Fermi level, and the hole barrier the Fermi level less its valence edge. The spacing is between the two facing planes of atoms. The work of separation parts the two without letting either relax.", "free_sheet": {"structure": "GaSe type", "lattice_A": [4.007, 4.007], "ionisation_energy_eV": 6.473, "electron_affinity_eV": 4.061}, "values": {"electron_barrier_eV": 0.5, "hole_barrier_eV": 1.912, "work_function_of_slab_underside_eV": 5.244, "vacuum_level_change_on_adding_sheet_eV": -0.623, "rigid_work_of_separation_J_per_m2": 1.203, "spacing_between_outer_planes_A": 2.259}, "cells": [{"contact_thickness": "4 planes", "contact_strains": [-0.0025, -0.0025], "area_A2": 55.62, "weight": 0.5, "values": {"electron_barrier_eV": 0.511, "hole_barrier_eV": 1.901, "work_function_of_slab_underside_eV": 5.228, "vacuum_level_change_on_adding_sheet_eV": -0.597, "rigid_work_of_separation_J_per_m2": 1.189, "spacing_between_outer_planes_A": 2.259}, "largest_force_eV_per_A": 0.038, "structure_from_learned_potential": {"cell_A": [[8.014, 0.0, 0.0], [-4.007, 6.941, 0.0], [0.0, 0.0, 28.278]], "symbols": ["In", "In", "Se", "Se", "In", "In", "Se", "Se", "In", "In", "Se", "Se", "In", "In", "Se", "Se", "Rh", "Rh", "Rh", "Rh", "Rh", "Rh", "Rh", "Rh", "Rh", "Rh", "Rh", "Rh", "Rh", "Rh", "Rh", "Rh", "Rh", "Rh", "Rh", "Rh", "Rh", "Rh", "Rh", "Rh", "Rh", "Rh", "Rh", "Rh", "Rh", "Rh", "Rh", "Rh", "Rh", "Rh", "Rh", "Rh"], "positions_A": [[6.692, 0.045, 20.001], [6.696, -0.053, 17.184], [6.691, 2.392, 21.218], [6.683, 2.339, 15.973], [4.665, 3.554, 19.971], [4.609, 3.555, 17.149], [4.703, 5.853, 21.278], [4.707, 5.844, 15.703], [10.695, 0.067, 19.954], [10.698, 0.052, 17.125], [10.695, 2.372, 21.258], [10.7, 2.333, 15.688], [8.715, 3.553, 19.963], [8.764, 3.551, 17.137], [8.677, 5.852, 21.269], [8.68, 5.848, 15.707], [5.342, 0.003, 13.516], [4.008, 2.313, 13.51], [2.671, 0.002, 13.466], [2.67, 4.629, 13.466], [1.332, 2.313, 13.51], [0.0, 0.003, 13.515], [-0.004, 4.63, 13.514], [6.678, 2.317, 13.557], [5.344, 4.63, 13.512], [2.671, 6.169, 11.327], [5.343, 1.542, 11.327], [0.0, 6.169, 11.327], [4.007, 3.856, 11.327], [2.671, 1.542, 11.327], [-2.671, 6.169, 11.327], [1.336, 3.856, 11.327], [0.0, 1.542, 11.327], [-1.336, 3.856, 11.327], [4.007, 5.398, 9.159], [6.679, 0.771, 9.159], [1.336, 5.398, 9.159], [5.343, 3.085, 9.159], [4.007, 0.771, 9.159], [-1.336, 5.398, 9.159], [2.671, 3.085, 9.159], [1.336, 0.771, 9.159], [0.0, 3.085, 9.159], [-2.671, 4.627, 7.0], [-4.007, 6.941, 7.0], [2.671, 4.627, 7.0], [-1.336, 2.314, 7.0], [1.336, 6.941, 7.0], [0.0, 4.627, 7.0], [4.007, 2.314, 7.0], [-1.336, 6.941, 7.0], [1.336, 2.314, 7.0]]}, "structure_after_dft": {"cell_A": [[8.014, 0.0, 0.0], [-4.007, 6.941, 0.0], [0.0, 0.0, 28.278]], "symbols": ["In", "In", "Se", "Se", "In", "In", "Se", "Se", "In", "In", "Se", "Se", "In", "In", "Se", "Se", "Rh", "Rh", "Rh", "Rh", "Rh", "Rh", "Rh", "Rh", "Rh", "Rh", "Rh", "Rh", "Rh", "Rh", "Rh", "Rh", "Rh", "Rh", "Rh", "Rh", "Rh", "Rh", "Rh", "Rh", "Rh", "Rh", "Rh", "Rh", "Rh", "Rh", "Rh", "Rh", "Rh", "Rh", "Rh", "Rh"], "positions_A": [[6.691, 0.049, 19.979], [6.695, -0.069, 17.164], [6.688, 2.372, 21.239], [6.681, 2.327, 15.958], [4.678, 3.542, 19.984], [4.621, 3.546, 17.168], [4.701, 5.855, 21.259], [4.731, 5.83, 15.696], [10.697, 0.063, 19.944], [10.721, 0.046, 17.129], [10.696, 2.363, 21.253], [10.698, 2.338, 15.692], [8.699, 3.54, 19.983], [8.742, 3.526, 17.168], [8.681, 5.854, 21.256], [8.676, 5.812, 15.69], [5.338, 0.004, 13.504], [4.007, 2.308, 13.507], [2.668, -0.004, 13.464], [2.671, 4.627, 13.465], [1.329, 2.306, 13.506], [-0.002, 0.001, 13.505], [-0.008, 4.624, 13.508], [6.677, 2.316, 13.534], [5.343, 4.623, 13.51], [2.671, 6.169, 11.322], [5.343, 1.542, 11.322], [0.0, 6.169, 11.322], [4.007, 3.856, 11.322], [2.671, 1.542, 11.322], [-2.671, 6.169, 11.322], [1.336, 3.856, 11.322], [0.0, 1.542, 11.322], [-1.336, 3.856, 11.322], [4.007, 5.398, 9.169], [6.679, 0.771, 9.169], [1.336, 5.398, 9.169], [5.343, 3.085, 9.169], [4.007, 0.771, 9.169], [-1.336, 5.398, 9.169], [2.671, 3.085, 9.169], [1.336, 0.771, 9.169], [0.0, 3.085, 9.169], [-2.671, 4.627, 7.013], [-4.007, 6.941, 7.013], [2.671, 4.627, 7.013], [-1.336, 2.314, 7.013], [1.336, 6.941, 7.013], [0.0, 4.627, 7.013], [4.007, 2.314, 7.013], [-1.336, 6.941, 7.013], [1.336, 2.314, 7.013]]}}, {"contact_thickness": "5 planes", "contact_strains": [-0.0025, -0.0025], "area_A2": 55.62, "weight": 0.5, "values": {"electron_barrier_eV": 0.49, "hole_barrier_eV": 1.922, "work_function_of_slab_underside_eV": 5.259, "vacuum_level_change_on_adding_sheet_eV": -0.649, "rigid_work_of_separation_J_per_m2": 1.217, "spacing_between_outer_planes_A": 2.26}, "largest_force_eV_per_A": 0.006, "structure_from_learned_potential": {"cell_A": [[8.014, 0.0, 0.0], [-4.007, 6.941, 0.0], [0.0, 0.0, 30.48]], "symbols": ["In", "In", "Se", "Se", "In", "In", "Se", "Se", "In", "In", "Se", "Se", "In", "In", "Se", "Se", "Rh", "Rh", "Rh", "Rh", "Rh", "Rh", "Rh", "Rh", "Rh", "Rh", "Rh", "Rh", "Rh", "Rh", "Rh", "Rh", "Rh", "Rh", "Rh", "Rh", "Rh", "Rh", "Rh", "Rh", "Rh", "Rh", "Rh", "Rh", "Rh", "Rh", "Rh", "Rh", "Rh", "Rh", "Rh", "Rh", "Rh", "Rh", "Rh", "Rh", "Rh", "Rh", "Rh", "Rh", "Rh"], "positions_A": [[4.003, 2.385, 22.169], [4.022, 2.33, 19.34], [4.003, 4.693, 23.463], [4.019, 4.614, 17.901], [2.018, 5.874, 22.173], [2.085, 5.839, 19.348], [1.989, 8.172, 23.479], [1.992, 8.128, 17.9], [8.01, 2.361, 22.189], [8.026, 2.225, 19.37], [8.011, 4.702, 23.419], [8.021, 4.628, 18.175], [5.988, 5.875, 22.175], [5.948, 5.843, 19.353], [6.017, 8.173, 23.48], [6.049, 8.13, 17.903], [5.339, -0.001, 15.715], [4.008, 2.314, 15.668], [2.674, 0.0, 15.715], [2.67, 4.626, 15.718], [1.338, 2.316, 15.719], [-0.001, 0.0, 15.668], [0.0, 4.628, 15.761], [6.678, 2.316, 15.719], [5.345, 4.626, 15.714], [2.671, 6.169, 13.54], [5.343, 1.542, 13.54], [0.0, 6.169, 13.54], [4.007, 3.856, 13.54], [2.671, 1.542, 13.54], [-2.671, 6.169, 13.54], [1.336, 3.856, 13.54], [0.0, 1.542, 13.54], [-1.336, 3.856, 13.54], [4.007, 5.398, 11.341], [6.679, 0.771, 11.341], [1.336, 5.398, 11.341], [5.343, 3.085, 11.341], [4.007, 0.771, 11.341], [-1.336, 5.398, 11.341], [2.671, 3.085, 11.341], [1.336, 0.771, 11.341], [0.0, 3.085, 11.341], [-2.671, 4.627, 9.153], [-4.007, 6.941, 9.153], [2.671, 4.627, 9.153], [-1.336, 2.314, 9.153], [1.336, 6.941, 9.153], [0.0, 4.627, 9.153], [4.007, 2.314, 9.153], [-1.336, 6.941, 9.153], [1.336, 2.314, 9.153], [-1.336, 3.856, 7.0], [-2.671, 6.169, 7.0], [4.007, 3.856, 7.0], [0.0, 1.542, 7.0], [2.671, 6.169, 7.0], [1.336, 3.856, 7.0], [5.343, 1.542, 7.0], [0.0, 6.169, 7.0], [2.671, 1.542, 7.0]]}, "structure_after_dft": {"cell_A": [[8.014, 0.0, 0.0], [-4.007, 6.941, 0.0], [0.0, 0.0, 30.48]], "symbols": ["In", "In", "Se", "Se", "In", "In", "Se", "Se", "In", "In", "Se", "Se", "In", "In", "Se", "Se", "Rh", "Rh", "Rh", "Rh", "Rh", "Rh", "Rh", "Rh", "Rh", "Rh", "Rh", "Rh", "Rh", "Rh", "Rh", "Rh", "Rh", "Rh", "Rh", "Rh", "Rh", "Rh", "Rh", "Rh", "Rh", "Rh", "Rh", "Rh", "Rh", "Rh", "Rh", "Rh", "Rh", "Rh", "Rh", "Rh", "Rh", "Rh", "Rh", "Rh", "Rh", "Rh", "Rh", "Rh", "Rh"], "positions_A": [[4.008, 2.359, 22.137], [4.011, 2.347, 19.319], [4.009, 4.657, 23.45], [4.009, 4.644, 17.888], [2.01, 5.835, 22.187], [2.069, 5.846, 19.373], [1.99, 8.151, 23.454], [1.989, 8.126, 17.89], [8.016, 2.349, 22.185], [8.017, 2.252, 19.372], [8.015, 4.671, 23.448], [8.016, 4.644, 18.168], [6.007, 5.835, 22.186], [5.948, 5.847, 19.372], [6.027, 8.151, 23.454], [6.032, 8.128, 17.89], [5.334, -0.002, 15.705], [4.007, 2.314, 15.661], [2.68, -0.002, 15.705], [2.664, 4.621, 15.704], [1.337, 2.323, 15.704], [-0.0, 0.001, 15.654], [0.0, 4.63, 15.752], [6.677, 2.323, 15.704], [5.35, 4.621, 15.704], [2.671, 6.169, 13.531], [5.343, 1.542, 13.531], [0.0, 6.169, 13.531], [4.007, 3.856, 13.531], [2.671, 1.542, 13.531], [-2.671, 6.169, 13.531], [1.336, 3.856, 13.531], [0.0, 1.542, 13.531], [-1.336, 3.856, 13.531], [4.007, 5.398, 11.341], [6.679, 0.771, 11.341], [1.336, 5.398, 11.341], [5.343, 3.085, 11.341], [4.007, 0.771, 11.341], [-1.336, 5.398, 11.341], [2.671, 3.085, 11.341], [1.336, 0.771, 11.341], [0.0, 3.085, 11.341], [-2.671, 4.627, 9.162], [-4.007, 6.941, 9.162], [2.671, 4.627, 9.162], [-1.336, 2.314, 9.162], [1.336, 6.941, 9.162], [0.0, 4.627, 9.162], [4.007, 2.314, 9.162], [-1.336, 6.941, 9.162], [1.336, 2.314, 9.162], [-1.336, 3.856, 7.01], [-2.671, 6.169, 7.01], [4.007, 3.856, 7.01], [0.0, 1.542, 7.01], [2.671, 6.169, 7.01], [1.336, 3.856, 7.01], [5.343, 1.542, 7.01], [0.0, 6.169, 7.01], [2.671, 1.542, 7.01]]}}], "notes_on_the_results": {"notes": ["the sheet is chemically bound, by over 1 J/m², so mixed states may lie in its gap, and the barriers only say where the free sheet's edges would lie"]}, "run_times": ["starting structure from the learned potential PET-MAD, 2 runs (52 to 61 atoms): 29 to 38 s each on 16 vCPUs (AMD EPYC).", "r²SCAN+rVV10 relaxation in our DFT code, 2 runs (52 to 61 atoms): 120 to 390 s each on 16 vCPUs (AMD EPYC).", "r²SCAN+rVV10 single point in our DFT code, 2 runs (52 to 61 atoms): 177 to 273 s each on 16 vCPUs (AMD EPYC, Intel Xeon).", "r²SCAN+rVV10 single points on the whole and its two parts in our DFT code, 2 runs (52 to 61 atoms): 131 to 139 s each on 16 vCPUs (AMD EPYC)."]}